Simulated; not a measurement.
{"formula": "HfTaGe", "space_group": "Pnma", "property": "electric field gradients and quadrupole couplings", "method": {"name": "r²SCAN", "program": "dft", "known_error": "In our tests on 74 crystals, 83 quadrupole couplings of various elements lay typically 10% from the measured ones, and within 25% four times in five, though small ones can be far off."}, "notes": ["The gradients are for atoms at rest. Vzz is the tensor's principal value of largest size. A coupling is the size of eQVzz/h, for the isotope's tabulated quadrupole moment Q (Stone, IAEA, INDC(NDS)-0833, 2021).", "Spin–orbit coupling is left out, which can move the gradients at and beside Hf and Ta. In our tests it moved some heavy elements' by next to nothing, and Bi's in Bi₂Se₃ by over half."], "caution": "Some of these results are doubtful; see the notes after them.", "values": {"sites": {"Hf": {"Vzz_1e21_V_per_m2": 5.15, "asymmetry": 0.37, "isotope": "177Hf", "quadrupole_coupling_size_MHz": 420, "highest_NQR_line_MHz": 88.7}, "Ta": {"Vzz_1e21_V_per_m2": -10.9, "asymmetry": 0.14, "isotope": "181Ta", "quadrupole_coupling_size_MHz": 834, "highest_NQR_line_MHz": 178}, "Ge": {"Vzz_1e21_V_per_m2": 4.13, "asymmetry": 0.89, "Vzz_axis": "at 82° to its shortest bond (to Ta)", "isotope": "73Ge", "quadrupole_coupling_size_MHz": 19.6, "highest_NQR_line_MHz": 3.05}}}, "structure": {"cell": {"a": 7.002, "b": 3.635, "c": 8.525}, "sites": [["Hf", "4c", 0.0463, 0.25, 0.1649], ["Ta", "4c", 0.1316, 0.25, 0.5583], ["Ge", "4c", 0.2509, 0.25, 0.857]], "relaxed_in": "r²SCAN", "starting_structure": "a calculated one, made by putting other elements into a structure from the Materials Project or the Crystallography Open Database and relaxing it with the learned potential PET-OMat"}, "ground_state": {"method": "r²SCAN", "program": "dft", "energy_above_hull_meV_per_atom": 0, "magnetic_order": "none"}, "notes_on_the_results": {"notes": ["By Löwdin's projections, Ge's p orbital along the axis of Vzz holds 1.07 electrons, and the two across it 1.07 each on average. These counts move charge from anions to cations, so they compare only between sites with like neighbours, and to about 0.03 electron. In our tests an imbalance of under 0.2 electron followed the gradient poorly.", "At Hf and Ta, a coarser mesh of k-points may change the gradient by up to a quarter, or by 0.04 × 10²¹ V/m² where it is small.", "Where the asymmetry is near 1, Vzz's sign and axis say little."]}, "run_times": {"this_property": ["r²SCAN single point with electric field gradients (12 atoms, 910 k-points): 21 s on 16 vCPUs (AMD EPYC).", "r²SCAN single point with electric field gradients (12 atoms, 400 k-points): 27 s on 4 vCPUs (AMD EPYC).", "r²SCAN single point (12 atoms, 400 k-points): 39 s on 4 vCPUs (AMD EPYC).", "Together these used 10 vCPU-minutes."]}}